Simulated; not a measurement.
{"formula": "Ru5CuSi4", "space_group": "P4/mmm", "property": "orbital make-up of the electronic states", "method": {"name": "r²SCAN, with Löwdin's projections of the states", "program": "our DFT code", "known_error": "In our tests on 61 crystals, our DFT code and VASP agreed within 0.05 eV on a centre and 1 point on a share nine times in ten, but another choice of orbitals often changes a share by 10 to 60% of itself, and typically moves a centre by 0.1 eV, or by 0.3 for an early metal's d and 0.7 for a metal's p."}, "notes": ["Our DFT code projects the states on free atoms' orbitals, made orthogonal by Löwdin's method, and our own script averages over energy, so counts and shares are approximate.", "A shell's centre is the mean energy of the middle 80% of its filled states, over all its element's atoms, and its marks are the means around their 10% and 90% points. Its count includes its share of the bonds, so a formally empty shell has one too.", "Energies are from the Fermi level, and states are counted down to −12 eV, or −17 for Si 3p. A shell may have gaps between its marks, so its centre is a mean and needn't be a level. Weight in a distant band can pull a mark far out, and the centre too.", "Densities of states are of both spins, and are converged to about 5%, except beside narrow peaks and in dips. Those at the Fermi level are averaged over about 0.1 eV, so beside a steep edge they take in its tail.", "The rest of the states lies in shells that aren't named, such as most elements' outer s, or in no orbital, as between the atoms. Most metals' empty p shells aren't projected on, so their neighbours' counts and shares take in part of that weight."], "values": {"filled_shells": {"Ru 4d": {"electrons_per_atom": 7.6, "centre_eV": -2.96, "lower_mark_eV": -6.5, "upper_mark_eV": -0.7}, "Cu 3d": {"electrons_per_atom": 9.6, "centre_eV": -2.72, "lower_mark_eV": -4.1, "upper_mark_eV": -1.1}, "Si 3p": {"electrons_per_atom": 2.5, "centre_eV": -5.09, "lower_mark_eV": -8.7, "upper_mark_eV": -1.7}}, "states_at_the_fermi_level_per_eV_per_atom": 0.58, "mean_states_per_eV_per_atom_in_ranges_from_the_fermi_level": {"−1.5 to 0 eV": 0.77, "−0.3 to 0 eV": 0.65, "0 to 0.3 eV": 0.36, "0 to 1.5 eV": 0.27}, "shares_at_the_fermi_level_percent": {"Ru 4d": 74, "Cu 3d": 11, "Si 3p": 6, "the rest": 9}, "states_at_the_fermi_level_per_eV_per_atom_of_its_element": {"Ru 4d": 0.86, "Cu 3d": 0.64, "Si 3p": 0.092}}, "structure": {"cell": {"a": 2.906, "c": 14.733}, "sites": [["Ru", "1a", 0, 0, 0], ["Ru", "2g", 0, 0, 0.1957], ["Ru", "2g", 0, 0, 0.3896], ["Cu", "1d", 0.5, 0.5, 0.5], ["Si", "2h", 0.5, 0.5, 0.1003], ["Si", "2h", 0.5, 0.5, 0.3021]], "relaxed_in": "r²SCAN", "starting_structure": "a calculated one from the Alexandria database"}, "ground_state": {"method": "r²SCAN", "program": "our DFT code", "energy_above_hull_meV_per_atom": 43, "magnetic_order": "none"}, "notes_on_the_results": {"notes": ["Within 1.5 eV of the Fermi level the density of states, per eV and atom and averaged over about 0.1 eV, is highest (1.15) at the lower end of that range. Within 1.5 eV of the Fermi level it is lowest (0.18) at +0.70 eV."]}, "run_times": {"this_property": ["Our DFT code, r²SCAN single point with density of states (10 atoms, 432 k-points, 2,645-point k-mesh for the density of states): 17 s on 16 vCPUs (AMD EPYC)."]}}